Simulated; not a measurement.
{"formula": "Sr2Zr7O16", "space_group": "R-3", "property": "point defect", "of": {"defect": "Al on Zr's site", "site": ["Zr", "18f", 0.0015, 0.3715, 0.885]}, "method": {"name": "r²SCAN supercell at one k-point, searched from several starting structures in PBEsol, corrected for its size, and set against HSE06's band edges", "program": "VASP 6.6.1, with our DFT code for the band edges and the permittivity, and pydefect 0.10.1 for the correction", "known_error": "Twenty-four acceptors' levels were 0.26 eV from measured ones on average, and mostly too deep; formation energies were 0.5 eV off for Schottky and Frenkel pairs, nearly all in halides, and a like calculation of neutral oxygen vacancies was 0.8 eV off."}, "notes": ["The remaining notes are on the crystal's structure and ground state.", "The gap in r²SCAN is typically 20 to 30% too narrow, by our tests."], "caution": "Some of these results are doubtful; see the notes after them.", "values": {"host_band_gap_eV": 5.67, "stable_charges": null, "transition_levels": [{"charges": "+2/+1", "above_valence_band_eV": null, "below_conduction_band_eV": null}, {"charges": "+1/-1", "above_valence_band_eV": null, "below_conduction_band_eV": null}], "formation_energy_with_fermi_level_at_valence_band_top_eV": {"+2": 0.4, "+1": null, "0": 2.4, "-1": 3.33}, "formation_energy_with_fermi_level_in_mid_gap_eV": 0.49, "growth_for_these_energies": {"favours_the_defect": "most", "chemical_potentials_from_elements_at_0_K_eV": {"Al": -6.64, "Zr": -9.03}, "in_equilibrium_with": ["O₂ gas at 1000 K and 1 bar", "solid Sr₄Al₁₄O₂₅ from the Materials Project"]}, "unpaired_electrons": {"+2": 1, "+1": 0, "-1": 0}}, "structure": {"cell": {"a": 6.417, "c": 26.833}, "sites": [["Sr", "6c", 0, 0, 0.3335], ["Zr", "3a", 0, 0, 0], ["Zr", "18f", 0.0015, 0.3715, 0.885], ["O", "6c", 0, 0, 0.2367], ["O", "6c", 0, 0, 0.4283], ["O", "18f", 0.0057, 0.2802, 0.9577], ["O", "18f", 0.0135, 0.2898, 0.1367]], "relaxed_in": "r²SCAN", "starting_structure": "a calculated one from the Materials Project"}, "ground_state": {"method": "r²SCAN", "program": "our DFT code", "energy_above_hull_meV_per_atom": 0, "magnetic_order": "none"}, "notes_on_the_results": {"notes": ["Charges from +3 to −1 were calculated, in a supercell of 75 atoms whose images lie 9.7 Å apart. There, at one mean-value k-point, away from Γ, VASP relaxed 18 defect structures with PBEsol, and then, with r²SCAN, the best at each charge that the defect held. A relaxation stops, often at its first step in the second functional, once it is predicted to gain under 4 meV more in the first or 8 meV in the second, and that gain is counted. One that runs out of steps may have up to 50 meV left. The size correction (after Kumagai and Oba) uses a static permittivity of 20 to 22 by axis. Of two sites it is on the one that is lowest at a charge of −1, by 0.55 eV in PBEsol. Its other charges were started only there, and on another site its levels may differ.", "Aligned by the mean electrostatic potential, HSE06's valence-band top lies 0.72 eV below r²SCAN's, and its conduction-band bottom 0.38 eV above r²SCAN's, whose gap is 4.57 eV with the supercell's settings. Unless it is said below, a deep level stays put while those edges move, so its depth changes by that edge's shift.", "At a charge of −1, it has 6 O at 1.88 to 2.06 Å, where Zr had 7 O at 2.04 to 2.30 Å (of which 1 O is now 3.14 Å away), and lies 0.3 Å off the site. At a charge of +2, with one unpaired electron and 63% of the atoms' spin on one O, it has 6 O at 1.78 to 2.36 Å, where Zr had 7 O at 2.04 to 2.30 Å (of which 1 O is now 2.80 Å away), and lies 0.5 Å off the site, and one O atom has moved 1.0 Å towards the defect's site, and two O have formed a bond of 1.50 Å.", "At a charge of +1 it or the atoms near it can rearrange, but the best such structure that was found misses being stable by 0.44 eV where it comes nearest: it has 5 O at 1.80 to 2.03 Å, where Zr had 7 O at 2.04 to 2.30 Å (of which 2 O are now 2.33 to 3.00 Å away), and lies 0.5 Å off the site, and one O atom has moved 1.1 Å off its site, and two O have formed a bond of 1.51 Å.", "The following capture's numbers are only for information, and aren't settled, since its level may in truth be shallow. At a charge of 0 the defect can capture an electron from the conduction-band bottom, which frees 4.74 eV. The atoms then move, by 1.9 amu^½ Å in mass-weighted distance, and give 0.98 eV to phonons, so the emission peaks at 3.75 eV. Of that relaxation, 0.35 eV is the correction for the cell's size, mostly for the ions' polarisation beyond it. The motion and its forces are only those within the cell. By the forces that set off that motion, the phonons' mean energy is 57 meV, and so the Huang–Rhys factor is 17. That makes the band 0.56 eV wide at half its height in the cold, and 0.62 eV at 300 K. The two states' parabolas cross 3.6 eV up, which is the classical barrier to capture without light. Any error in HSE06's gap passes into these energies. This capture is at the level (0/−1), 0.93 eV above the valence-band top and 4.74 eV below the conduction-band bottom. That isn't among the levels above, since the state at a charge of 0 misses being stable by 0.04 eV where it comes nearest. In that state, with one unpaired electron and 60% of the atoms' spin on one O, it has 6 O at 1.90 to 2.03 Å, where Zr had 7 O at 2.04 to 2.30 Å (of which 1 O is now 3.10 Å away), and lies 0.4 Å off the site.", "The closed shell at a charge of +1 came out unstable beside a stable open one, from whose structure it wasn't started. So a lower form or spin of it may have been missed, and its energy and levels aren't settled.", "These numbers aren't settled, and are only for information. The charges that came out stable are +2 and −1. With the Fermi level at the valence-band top, the formation energy came out at 1.82 eV at a charge of +1. Counted from the valence-band top, the runs put the level (+2/−1) at 0.97 eV.", "With the Fermi level at the valence-band top, the formation energy is 1.74 eV at a charge of +3. By these runs that charge is never stable, and in a larger cell the defect may not keep it.", "O₂ is taken as no richer than at 1000 K and 1 bar, and all else is at 0 K. With the Fermi level less than 2.34 eV below the conduction-band bottom its energy is below zero, so it would form until it had pushed the Fermi level back.", "Only the nearest neighbours are listed, so longer bonds may be left out. HSE06 often makes so wide a gap too narrow, by a few tenths of an eV or, in the widest, by over 2 eV, so levels may lie further from one edge or both than is given, and one just inside the true gap may be missed. The edges' error also passes into the formation energies of charged states, and of those with a shallow or localised carrier."]}, "run_times": {"this_property": ["Our DFT code, r²SCAN single point (25 atoms, 32 k-points): 5 s on 4 vCPUs (AMD EPYC 9R45).", "Our DFT code, HSE06 single point with band energies (25 atoms, 25 k-points, bands at 3 k-points): 96 s on 16 vCPUs (AMD EPYC).", "Our DFT code, r²SCAN single point with band energies (25 atoms, 81 k-points, bands at 4 k-points): 15 s on 4 vCPUs (Intel Xeon 6975P-C).", "Our DFT code, r²SCAN DFPT Γ-point phonons, permittivity and Born charges with their ground state (25 atoms, 32 k-points, further k-points of its own for the field's response): 51 s on 16 vCPUs (AMD EPYC).", "pydefect, finite-size charge corrections, 21 runs: 2 to 4 s each on 4 vCPUs (AMD EPYC), summing to 53 s.", "Its runs, timed or not, include those on the perfect crystal, and any on an element, but not those behind its hull of competing phases."]}}